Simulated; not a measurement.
{"formula": "BaF2", "space_group": "Fm-3m", "property": "point defect", "of": {"defect": "F vacancy"}, "method": {"name": "HSE06 supercell at one k-point, with the atoms held where r²SCAN left them after a search in PBEsol, and corrected for its size", "program": "VASP 6.6.1, with our DFT code for the band gap and the permittivities, and pydefect 0.10.1 for the correction", "known_error": "Seven anion vacancies' levels were 0.5 eV from measured ones on average."}, "notes": ["Charges from +1 to −1 were calculated, in a supercell of 48 atoms whose images lie 10.7 Å apart. There, at one mean-value k-point, away from Γ, VASP relaxed six defect structures with PBEsol, and then, with r²SCAN, the best at each charge that the defect held. A relaxation stops, often at its first step in the second functional, once it is predicted to gain under 4 meV more in the first or 8 meV in the second, and that gain is counted. One that runs out of steps may have up to 50 meV left. The size correction (after Kumagai and Oba) uses a static permittivity of 7.7.", "The remaining notes are on the crystal's structure and ground state.", "The gap of a halide in r²SCAN is typically 25 to 35% too narrow, by our tests."], "caution": "Some of these results are doubtful; see the notes after them.", "structure": {"cell": {"a": 6.194}, "sites": [["Ba", "4a", 0, 0, 0], ["F", "8c", 0.25, 0.25, 0.25]], "relaxed_in": "r²SCAN", "starting_structure": "a measured one from the Crystallography Open Database"}, "values": {"host_band_gap_eV": 8.77, "stable_charges": [1, 0, -1], "transition_levels": [{"charges": "+1/0", "above_valence_band_eV": 7.04, "below_conduction_band_eV": 1.72}, {"charges": "0/-1", "above_valence_band_eV": 8.36, "below_conduction_band_eV": 0.4}]}, "ground_state": {"method": "r²SCAN", "program": "our DFT code", "energy_above_hull_meV_per_atom": 0, "magnetic_order": "none"}, "notes_on_the_results": {"notes": ["VASP then ran HSE06 on three of the defect's structures and on the perfect cell, with the atoms held. Those are the states that were stable in r²SCAN or might become so, and the hybrid hasn't tested any other charge. The valence-band top is the perfect cell's highest level, moved by r²SCAN's step from its k-point to the true top, and the gap of 8.8 eV is HSE06's by our DFT code.", "As the Fermi level rises through the gap, the defect's charge goes from +1 to 0, then −1. (+1/0) lies 7.04 eV above the valence-band top and 1.72 eV below the conduction-band bottom. (0/−1) lies 8.36 eV above the valence-band top and 0.40 eV below the conduction-band bottom.", "Counting from the valence-band top, the study from r²SCAN's energies, in the same gap, has (+1/0) at 6.89 eV; (0/−1) at 8.34 eV.", "At a charge of +1, its 4 nearest Ba (at first 2.68 Å away) move about 0.2 Å outwards, and its 6 nearest F (at first 3.10 Å away) move about 0.2 Å inwards. At a charge of 0, with one unpaired electron and 84% of the atoms' spin on four Ba, its 4 nearest Ba (at first 2.68 Å away) move by under 0.05 Å on average, and its 6 nearest F (at first 3.10 Å away) move by under 0.05 Å on average. At a charge of −1, its 4 nearest Ba (at first 2.68 Å away) move about 0.05 Å inwards, and its 6 nearest F (at first 3.10 Å away) move about 0.05 Å outwards.", "HSE06 often makes so wide a gap too narrow, by a few tenths of an eV or, in the widest, by over 2 eV, so levels may lie further from one edge or both than is given, and one just inside the true gap may be missed."]}, "run_times": {"this_property": ["Our DFT code, r²SCAN single point (3 atoms, 6×6×6 k-mesh): 4 s on 4 vCPUs (AMD EPYC).", "Our DFT code, HSE06 single point with band energies (3 atoms, 5×5×5 k-mesh, bands at 2 k-points): 8 s on 16 vCPUs (AMD EPYC).", "Our DFT code, r²SCAN single point with band energies (3 atoms, 7×7×7 k-mesh, bands at 4 k-points): 4 s on 4 vCPUs (AMD EPYC).", "Our DFT code, r²SCAN DFPT Γ-point phonons, permittivity and Born charges with their ground state (3 atoms, 6×6×6 k-mesh, further k-points of its own for the field's response): 9 s on 4 vCPUs (AMD EPYC).", "pydefect, finite-size charge corrections, 7 runs: 2 to 3 s each on 4 vCPUs (AMD EPYC), summing to 18 s.", "Its runs, timed or not, include those on the perfect crystal, and the semilocal search for the defect's structures."]}}